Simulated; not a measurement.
{"formula": "Sr3P4", "space_group": "Fdd2", "property": "refractive index and optical absorption", "method": {"name": "r²SCAN+rVV10 by independent particles, moved to HSE06's gap, without excitons, local fields, phonons or spin–orbit coupling", "program": "dft", "known_error": "In our tests on 54 crystals with direct gaps over 1.2 eV, it missed the refractive index measured below the gap by 3% on average, while Abbe numbers were about a quarter too high, and absorption near the edge was often only half the measured."}, "notes": ["Local fields, which are strong in a molecule or a molecular ion, would lower the index most along its bonds, and can halve the birefringence.", "The onsets share the error of HSE06's gap. In our tests on 150 semiconductors to which it gave 1 to 4 eV, HSE06 missed the measured gap by 0.3 eV on average, and was up to about 1 eV too narrow in ionic ones."], "caution": "Some of these results are doubtful; see the notes after them.", "structure": {"cell": {"a": 14.26, "b": 17.33, "c": 5.832}, "sites": [["Sr", "8a", 0, 0, 0], ["Sr", "16b", 0.0021, 0.1684, 0.5048], ["P", "16b", 0.0808, 0.4988, 1.0019], ["P", "16b", 0.0915, 0.1726, 0.9947]], "relaxed_in": "r²SCAN+rVV10", "starting_structure": "a measured one from the Crystallography Open Database"}, "values": {"refractive_index_at_long_wavelengths": 2.92, "electronic_permittivity": 8.52, "refractive_index_at_589_nm": 3.5, "refractive_index_at_589_nm_by_polarisation": {"along a": 3.95, "along b": 3.27, "along c": 3.27}, "birefringence_at_long_wavelengths": 0.4, "birefringence_at_589_nm": 0.676, "abbe_number": null, "onset_of_direct_absorption_at_1_per_μm_eV": 1.75, "onset_above_band_gap_eV": 0.26, "onset_of_direct_absorption_at_10_per_μm_eV": 2.01, "direct_absorption_at_589_nm_per_μm": 15, "efficiency_of_an_ideal_solar_cell_0.5_μm_thick_by_direct_absorption_percent": 23.5}, "ground_state": {"method": "r²SCAN+rVV10", "program": "dft", "energy_above_hull_meV_per_atom": 0, "magnetic_order": "none"}, "notes_on_the_results": {"notes": ["Every transition is moved up by 0.44 eV, which makes the least direct gap 1.69 eV, as in HSE06. The band gap in HSE06 is 1.49 eV, and without phonons nothing is absorbed between the two.", "The transition across r²SCAN+rVV10's least direct gap, at Γ, is weak: its Kane energy 2|p|²/m is 0.41 eV, as a mean over polarisations (1.2 along a, 0.00 along b and 0.00 along c). The first transition at that point whose mean Kane energy is 1 eV or more lies 1.55 eV higher.", "Some polarisation reaches 1 per μm at 1.70 eV, and at 1.83 eV all of them do, a spread of 0.13 eV. By axis, it is first reached at 1.70 eV along a, 1.77 eV along b and 1.83 eV along c.", "Up to 9 eV, the mean ε₂, smoothed, has peaks of 9.1 at 2.9 eV, 8.7 at 3.6 eV and 8.9 at 5.4 eV.", "Light of 589 nm lies above the direct gap, so the index there is the real part of a complex one, which we haven't tested and which can change fast with the wavelength. The mean index rises by 0.1077 from 656 to 486 nm, for an Abbe number of 23.1, which doesn't count, since the crystal absorbs at or near those wavelengths.", "Sunlight (AM1.5G) offers 29.2 mA/cm² above the band gap of 1.49 eV, of which a film 500 nm thick on a mirror, with no reflection at its front, absorbs 21.5. With only the radiative loss of a perfect absorber with that gap, a film's efficiency would be 23.5%.", "The remaining notes are on the crystal's structure and ground state.", "At its size, the gap in r²SCAN+rVV10 is typically 20 to 40% too narrow, by our tests, and can be under half the real one."]}, "run_times": {"this_property": ["HSE06 single point with band energies (14 atoms, 75 k-points, bands at 4 k-points): 2.9 min on 16 vCPUs (AMD EPYC).", "r²SCAN+rVV10 single point with independent-particle optics, 2 runs (14 atoms, 48 k-points): 36 s (1 k-point for the optics, 52 empty bands) and 5.0 min (96 empty bands) on 4 vCPUs (AMD EPYC).", "Together these used 68 vCPU-minutes."]}}